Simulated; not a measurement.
{"formula": "CoAs3", "space_group": "Im-3", "property": "the elastic constants, and the bulk, shear and Young's moduli", "method": {"name": "small strains, starting from the crystal as relaxed in revPBE", "program": "our DFT code", "run_in": "revPBE", "as_run": ["Our DFT code strained the relaxed crystal, in revPBE."], "in_general": "The cell is strained slightly along each independent direction, its atoms are relaxed, and the elastic constants are read from the stresses, in the ground state's own method and magnetic order. The moduli are Hill's means for a dense polycrystal at 0 K. They say how a perfect crystal gives at first, and nothing of when it yields or breaks. Our DFT code, VASP or ABINIT gives the forces and stresses, and our own scripts fit the constants to them. Outside our DFT code they also relax the atoms, and they correct VASP's stress for its cutoff."}, "notes": ["Our DFT code strained the relaxed crystal, in revPBE."], "structure": {"cell": {"a": 8.307}, "sites": [["Co", "8c", 0.25, 0.25, 0.25], ["As", "24g", 0, 0.1515, 0.3417]], "relaxed_in": "revPBE", "starting_structure": "a measured one from the Crystallography Open Database"}, "values": {"bulk_modulus_in_GPa": 108, "shear_modulus_in_GPa": 82, "Young's_modulus_in_GPa": 196}, "notes_on_the_results": {"notes": ["Elastic constants in GPa (atoms relaxed under strains of about 2%): C₁₁ = 232, C₁₂ = 46.4, C₄₄ = 74.9.", "A polycrystal, by Hill's mean: bulk modulus 108 GPa, shear modulus 81.7 GPa, Young's modulus 196 GPa, Poisson's ratio 0.20."]}, "run_times": {"this_calculation": ["Our DFT code, revPBE relaxation in a fixed cell for the elastic constants, 2 runs (16 atoms, 10×10×10 k-mesh, 5 steps): 2.9 to 4.5 min each on 16 vCPUs."]}}